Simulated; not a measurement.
{"formula": "Au2Sb2Te", "space_group": "Cmc2_1", "property": "band gap", "method": {"name": "HSE06, without phonons or spin–orbit coupling", "program": "dft", "known_error": "In our tests HSE06 closed several narrow gaps, of up to 0.3 eV, and an optical one of 0.75 eV. A zero can also be false where the real crystal has a lower symmetry."}, "notes": ["The calculation keeps the crystal's symmetry, so it could miss a gap that needs orbitals or charges to order, or atoms to pair."], "values": {"band_gap_eV": 0.0, "band_gap_with_spin_orbit_eV": null}, "structure": {"cell": {"a": 4.219, "b": 16.047, "c": 7.504}, "sites": [["Au", "4a", 0, 0.1577, 0], ["Au", "4a", 0, 0.3445, 0.0081], ["Sb", "4a", 0, 0.0756, 0.6835], ["Sb", "4a", 0, 0.255, 0.3246], ["Te", "4a", 0, 0.4268, 0.6858]], "relaxed_in": "r²SCAN+rVV10", "starting_structure": "a calculated one from the Alexandria database"}, "ground_state": {"method": "r²SCAN+rVV10", "program": "dft", "energy_above_hull_meV_per_atom": 99, "band_gap_eV": 0.0, "band_gap_with_spin_orbit_eV": 0.0, "magnetic_order": "none"}, "notes_on_the_results": {"notes": ["HSE06 with spin–orbit coupling wasn't run, since so plain a metal would have no gap with it either."]}, "run_times": {"this_property": ["HSE06 single point with band energies (10 atoms, 80 k-points, bands at 8 k-points): 3.4 min on 16 vCPUs (Intel Xeon)."]}}